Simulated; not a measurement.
{"formula": "TiFeH", "space_group": "Pmma", "property": "orbital make-up of the electronic states", "method": {"name": "r²SCAN, with Löwdin's projections of the states", "program": "our DFT code", "known_error": "In our tests on 61 crystals, our DFT code and VASP agreed within 0.05 eV on a centre and 1 point on a share nine times in ten, but another choice of orbitals often changes a share by 10 to 60% of itself, and typically moves a centre by 0.1 eV, or by 0.3 for an early metal's d and 0.7 for a metal's p."}, "notes": ["Our DFT code projects the states on free atoms' orbitals, made orthogonal by Löwdin's method, and our own script averages over energy, so counts and shares are approximate.", "A shell's centre is the mean energy of the middle 80% of its filled states, over all its element's atoms, and its marks are the means around their 10% and 90% points. Its count includes its share of the bonds, so a formally empty shell has one too.", "Energies are from the Fermi level, and states are counted down to −12 eV, or −17 for Ti 3d. A shell may have gaps between its marks, so its centre is a mean and needn't be a level. Weight in a distant band can pull a mark far out, and the centre too.", "Densities of states are of both spins, and are converged to about 5%, except beside narrow peaks and in dips. Those at the Fermi level are averaged over about 0.1 eV, so beside a steep edge they take in its tail.", "The rest of the states lies in shells that aren't named, such as most elements' outer s, or in no orbital, as between the atoms. Most metals' empty p shells aren't projected on, so their neighbours' counts and shares take in part of that weight.", "The remaining notes are on the crystal's structure and ground state.", "r²SCAN can give a metal moments that are too large, or that the real one lacks, and can choose the wrong order."], "values": {"filled_shells": {"Ti 3d": {"electrons_per_atom": 2.9, "centre_eV": -2.16, "lower_mark_eV": -5.1, "upper_mark_eV": -0.6}, "Fe 3d": {"electrons_per_atom": 6.9, "centre_eV": -2.24, "lower_mark_eV": -3.9, "upper_mark_eV": -0.8}, "H 1s": {"electrons_per_atom": 1.3, "centre_eV": -7.42, "lower_mark_eV": -9.4, "upper_mark_eV": -3.1}}, "states_at_the_fermi_level_per_eV_per_atom": 0.39, "mean_states_per_eV_per_atom_in_ranges_from_the_fermi_level": {"−1.5 to 0 eV": 0.64, "−0.3 to 0 eV": 0.44, "0 to 0.3 eV": 0.35, "0 to 1.5 eV": 0.72}, "shares_at_the_fermi_level_percent": {"Ti 3d": 45, "Fe 3d": 41, "H 1s": 2, "the rest": 12}, "states_at_the_fermi_level_per_eV_per_atom_of_its_element": {"Ti 3d": 0.53, "Fe 3d": 0.48, "H 1s": 0.021}}, "structure": {"cell": {"a": 4.392, "b": 2.996, "c": 4.451}, "sites": [["Ti", "2e", 0.25, 0, 0.2534], ["Fe", "2f", 0.25, 0.5, 0.7084], ["H", "2b", 0, 0.5, 0]], "relaxed_in": "r²SCAN", "starting_structure": "a calculated one from the Materials Project"}, "ground_state": {"method": "r²SCAN", "program": "our DFT code", "energy_above_hull_meV_per_atom": 124, "magnetic_order": "ferromagnetic"}, "notes_on_the_results": {"notes": ["Within 1.5 eV of the Fermi level the density of states, per eV and atom and averaged over about 0.1 eV, is highest (1.01) at +1.40 eV. Within 1.5 eV of the Fermi level it is lowest (0.34) at +0.20 eV."]}, "run_times": {"this_property": ["Our DFT code, r²SCAN single point with density of states (6 atoms, 768 k-points, 4,950-point k-mesh for the density of states, spin-polarised): 27 s on 16 vCPUs (AMD EPYC)."]}}